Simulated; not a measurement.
{"formula": "CaGdCuTe3", "space_group": "Cmcm", "property": "altermagnetism and spin splitting", "method": {"name": "r²SCAN+rVV10", "program": "dft", "known_error": "Its classing of a given order agreed with a second analysis for all 137 antiferromagnets in our tests, and r²SCAN overstated the largest splitting by 40% in the one metal that we set against photoemission (Yang et al., arXiv:2405.12575)."}, "notes": ["These values belong to the calculated collinear order, which may well not be the real one, and another order would have others.", "The remaining notes are on the crystal's structure and ground state.", "Without spin–orbit coupling, a narrow gap in r²SCAN+rVV10 of a compound of Sb, Te, Hg or Tl can be too wide as well as too narrow.", "With spin–orbit coupling a gap in r²SCAN+rVV10 is usually too narrow, so it needn't be nearer the real one than the gap without.", "r²SCAN+rVV10 can choose the wrong magnetic order, or give one to a crystal that really has none."], "caution": "Some of these results are doubtful; see the notes after them.", "values": {"is_altermagnet": true, "largest_spin_moment_within_a_sphere_μB": 7.02, "wave_type": "d", "mean_splitting_in_the_top_1_eV_of_filled_states_eV": 0.011, "mean_splitting_in_the_bottom_1_eV_of_empty_states_eV": 0.004, "largest_splitting_in_those_filled_states_eV": 0.077, "is_clearly_below_other_sorts_of_order": false, "best_other_order_less_best_altermagnet_meV_per_magnetic_atom": 0.0}, "structure": {"cell": {"a": 4.248, "b": 14.132, "c": 11.354}, "sites": [["Ca", "4c", 0, 0.2409, 0.25], ["Gd", "4a", 0, 0, 0], ["Cu", "4c", 0, 0.526, 0.25], ["Te", "4c", 0, 0.9127, 0.25], ["Te", "8f", 0, 0.3548, 0.5731]], "relaxed_in": "r²SCAN+rVV10", "starting_structure": "a calculated one from the Alexandria database"}, "ground_state": {"method": "r²SCAN+rVV10", "program": "dft", "energy_above_hull_meV_per_atom": 15, "magnetic_order": "antiferromagnetic", "kind_of_order_is_decided_in_this_method": false}, "notes_on_the_results": {"notes": ["In the calculated order, spins are parallel out to 4.25 Å, and opposed in all of the Gd–Gd pairs at 5.68 Å and in all at 7.09 Å. The real crystal's pattern can be another.", "It is an altermagnet, of d-wave type. No translation or inversion takes one spin's atoms to the other's, but a twofold rotation does. So the two spins' bands are split, with a sign that changes across two surfaces through Γ. Of the orders that were searched, the best that isn't an altermagnet lies within 1 meV per Gd of it, which is too close to rank. That compares the best order of each sort on the structure and k-points of the search's rougher runs, and so leaves out what each gains by relaxing. An order that alternates from cell to cell is no altermagnet. For each of the 5 distinct ways to double the cell, the one that is most like this order was also run, with no atom moved from this order's own relaxed structure. The lowest of those, which alternates across the (010) planes, lies within 1 meV per Gd of it, which is too close to rank. The energy that is given for the best other order counts the lowest of the doubled cells too.", "The splittings leave out spin–orbit coupling, and are between each band and the same band of the other spin at its k-point. A mean splitting is over a mesh of 251 k-points that is skewed to keep off the planes where symmetry allows no splitting. The largest splitting found in the top 1 eV of the filled states is 0.077 eV, between −1.02 and −0.95 eV from the valence top, at a point near k = (0, 0.33, 0.25). Bands are paired in order of energy, which understates a splitting where they cross. Here k is in the reciprocal axes of the conventional cell.", "The remaining notes are on the crystal's structure and ground state.", "The magnetic order is undecided, since the lowest states are too close to rank with confidence.", "The gap depends on the order: in r²SCAN+rVV10 and on the same k-points, another state, with a net moment of 7.0 μB per formula unit, has a gap that is 0.22 eV narrower."]}, "run_times": {"this_property": ["r²SCAN+rVV10 single point with band energies (12 atoms, 108 k-points, bands at 125 k-points, spin-polarised): 50 s on 16 vCPUs (Intel Xeon).", "r²SCAN+rVV10 single point, 6 runs (spin-polarised): from 14 s (12 atoms, 80 k-points) to 59 s (24 atoms, 40 k-points) on 16 vCPUs, summing to 3.6 min.", "Together these used 71 vCPU-minutes."]}}